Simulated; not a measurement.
{"formula": "TiRhPtAu", "space_group": "I-4m2", "property": "plasma frequency and Fermi velocity", "method": {"name": "r²SCAN", "program": "The DFT code and BoltzTraP2 26.3.1", "known_error": "In our tests on 28 metals, its plasma frequencies missed the measured ones by 13% in the median and were mostly too high, most of all in the magnets Fe and FeSn, at 1.7 and 2.6 times the measured."}, "notes": ["BoltzTraP2 interpolated the bands from 301 irreducible k-points. The sums over the Fermi surface are at 300 K, without spin–orbit coupling. The plasma frequency is Drude's, unscreened. All electrons are taken to have one mean free path λ, which isn't calculated. Correlations that make electrons heavier are left out."], "structure": {"cell": {"a": 3.994, "c": 7.653}, "sites": [["Ti", "2a", 0, 0, 0], ["Rh", "2c", 0, 0.5, 0.25], ["Pt", "2d", 0, 0.5, 0.75], ["Au", "2b", 0, 0, 0.5]], "relaxed_in": "r²SCAN", "starting_structure": "a calculated one from the Alexandria database"}, "values": {"plasma_frequency_eV": 4.53, "rms_fermi_velocity_1e5_m_per_s": 4.88, "resistivity_times_mean_free_path_1e-16_ohm_m2": 13.3, "lowest_plasma_frequency_eV": 4.08, "highest_plasma_frequency_eV": 5.32, "resistivity_times_mean_free_path_along_best_axis_1e-16_ohm_m2": 9.46, "resistivity_times_mean_free_path_along_worst_axis_1e-16_ohm_m2": 16.6}, "ground_state": {"method": "r²SCAN", "program": "dft", "energy_above_hull_meV_per_atom": 58, "magnetic_order": "none"}, "notes_on_the_results": {"notes": ["The plasma frequency is 4.08 eV in the ab plane and 5.32 along c, with a root mean square of 4.53. On their own k-mesh, these sums have 0.50 states per eV and atom at the Fermi level.", "The resistivity times λ is 16.6 × 10⁻¹⁶ Ω m² in the ab plane and 9.46 along c, with a harmonic mean of 13.3."]}, "run_times": {"this_property": ["r²SCAN single point with band energies, 3 runs (4 atoms, 800 k-points): from 10 s (bands at 114 k-points) to 16 s (bands at 301 k-points) on 4 vCPUs (AMD EPYC), summing to 40 s.", "BoltzTraP2, band interpolation and Boltzmann transport, 2 runs (4 atoms, 4 bands): 6 s (114 irreducible k-points) and 7 s (301 irreducible k-points) on 4 vCPUs (Intel Xeon).", "Together these used 3.5 vCPU-minutes."]}}